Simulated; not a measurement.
{"formula": "RhIn2Sn", "space_group": "Cmcm", "property": "Bader charges", "method": {"name": "r²SCAN, with Bader's analysis of the density", "program": "our DFT code", "known_error": "In our tests on over 100 crystals, our DFT code's and VASP's mean charges of an element differed by 0.01 e in the median, and by about 0.3 e at most, in perchlorates, where our DFT code's match a calculation with all the electrons."}, "notes": ["A Bader charge is not an oxidation state: in a salt it's usually smaller, and in an alloy it also counts how the atoms share the space.", "Our own script averages the atoms' charges, and gives any maximum of the density on a bond between two like atoms of a non-metal or metalloid to those atoms.", "Electrons between the atoms, as in an electride, count as an atom's unless the density has a maximum there.", "The values leave out spin–orbit coupling.", "The remaining notes are on the crystal's structure and ground state.", "r²SCAN puts grey tin, the reference for Sn, about 0.1 eV per atom too far below white tin, the metal (against the real difference in Mehl et al., arXiv:2010.07168). So a metal's formation energy can be about 0.1 eV too high for each Sn atom, as our fit to measured intermetallics also finds, with a wide scatter. That changes its energy above the hull only where elemental Sn is a competing phase."], "values": {"mean_charges_e": {"Rh": -0.91, "In": 0.27, "Sn": 0.37}, "mean_basin_volumes_Å3": {"Rh": 20.4, "In": 20.5, "Sn": 22.7}}, "structure": {"cell": {"a": 3.959, "b": 9.483, "c": 8.964}, "sites": [["Rh", "4c", 0, 0.2215, 0.25], ["In", "8f", 0, 0.3579, 0.5483], ["Sn", "4c", 0, 0.9293, 0.25]], "relaxed_in": "r²SCAN", "starting_structure": "a calculated one from the Alexandria database"}, "ground_state": {"method": "r²SCAN", "program": "our DFT code", "energy_above_hull_meV_per_atom": 118, "magnetic_order": "none"}, "run_times": {"this_property": ["Our DFT code, r²SCAN single point with Bader charges (8 atoms, 640 k-points): 44 s on 4 vCPUs (Intel Xeon)."]}}